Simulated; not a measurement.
{"formula": "BiRu2O7", "space_group": "I2_12_12_1", "property": "magnetic moments under pressure", "method": {"name": "r²SCAN, from cells of slightly less and more volume with the shape and atoms relaxed, at 0 K", "program": "dft", "known_error": "In our tests of r²SCAN on three strongly magnetic metals, the net moment's fall with pressure was within 12% of the measured one in two of them, but three times too small in YFe₂, and in 29 crystals whose d ln m/d ln V was 1 or more, another meta-GGA found no magnetic order in half, and typically differed by a factor of two in the rest."}, "notes": ["The values leave out spin–orbit coupling.", "The remaining notes are on the crystal's structure and ground state.", "Without a U, r²SCAN can turn an insulating oxide or halide with moments into a metal.", "The magnetic orders were compared without spin–orbit coupling, which is strong on Ru, and can change which is lowest.", "r²SCAN can give a metal moments that are too large, or that the real one lacks, and can choose the wrong order."], "caution": "Some of these results are doubtful; see the notes after them.", "values": {"log_moment_slope_with_log_volume": 0.87, "hydrostatic_bulk_modulus_GPa": 117}, "structure": {"cell": {"a": 7.161, "b": 7.246, "c": 10.181}, "sites": [["Bi", "4b", 0.25, 0.199, 0], ["Ru", "4a", 0.9912, 0, 0.25], ["Ru", "4b", 0.25, 0.7401, 0], ["O", "4c", 0, 0.25, 0.1755], ["O", "4c", 0, 0.25, 0.5532], ["O", "4c", 0, 0.25, 0.8996], ["O", "8d", 0.1907, 0.4376, 0.3728], ["O", "8d", 0.1929, 0.0477, 0.3785]], "relaxed_in": "r²SCAN", "starting_structure": "a calculated one from the Materials Project"}, "ground_state": {"method": "r²SCAN", "program": "dft", "energy_above_hull_meV_per_atom": 94, "magnetic_order": "antiferromagnetic"}, "notes_on_the_results": {"notes": ["With 2% less and more volume (steps of 0.02 in ln V), and the shape and atoms relaxed, in the same magnetic order, the pressure changes by +2.39 and −2.28 GPa, which is a bulk modulus of 117 GPa. Each 1% of volume changes a by 0.23%, b by 0.39% and c by 0.39%.", "The integral of the spin density's size, which is 0.36 μB per atom, changes by −1.94% when squeezed and by +1.55% when stretched, so d ln m/d ln V is 0.87.", "Its elastic constants didn't settle whether the structure is mechanically stable, and these results are for it with its symmetry kept."]}, "run_times": {"this_property": ["r²SCAN relaxation in a fixed cell, 6 runs (40 atoms, 200 k-points, spin-polarised): from 3.0 min (4 steps) to 5.0 min (6 steps) on 16 vCPUs (AMD EPYC), summing to 25 min."]}}